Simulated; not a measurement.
{"guest": "Pd", "face": "NiAl(110)", "about": "Pd in place of Al, from the face inwards. That bears on whether it gathers at the face of a growing film of NiAl, or is buried in it. The face was cut from the crystal with a = 2.88 Å, with Al and Ni outermost.", "method": "Plane-wave PAW DFT in VASP 6.6.1, with its usual datasets at 450 eV. rev-vdW-DF2 made the structures, from the proposals of the learned potential PET-MAD. RPBE, BEEF-vdW and r²SCAN+rVV10 are single points on those, with all lengths scaled to each one's own lattice. The face is an ideal one, in a small cell with no other defect, and energies are electronic unless they say otherwise. The slab is Al36Ni36, 10.3 Å thick with its lowest 24 atoms held, in a cell of 0.70 nm² by 23.7 Å. Its k-mesh is 3×3 for structures and 4×4 shifted for energies, which are extrapolated from a Gaussian smearing of 0.2 eV, and have a dipole correction. The slab's runs have no spin, and each state was tested for a magnet from one start in rev-vdW-DF2. Against rev-vdW-DF2's, lengths are +1.3% in RPBE, +0.7% in BEEF-vdW, -0.7% in r²SCAN+rVV10. The guest is counted from solid Pd, and the atom that it replaces from solid Al, which needn't be in equilibrium with this compound.", "search": "One Al atom was replaced in each of 3 of its planes. At each site, PET-MAD relaxed 32 starts up to 1.5 Å off the site, and DFT the lowest one or two that stayed within 2.4 Å of it and left the other atoms on theirs. Any structure in which whole planes of the film had slid was set aside, even if lower, since these values are for the unfaulted film. The guest may be lower between the atoms, on top of the face, or where a neighbour has filled the site, none of which is sought here, and nor is any barrier.", "known_errors": ["Our check against measurements, mostly quoted ones, had only lone atoms in pure metals, with no halogen and only two on a lattice site. It added the interstitials' zero-point energies. For the deepest H's energy against the enthalpy of solution in the bulk, in 14 cases (H), rev-vdW-DF2 was off by a mean 0.11 eV (24% of their mean size), and by 21% in the changes between them, which met our mark. The first figure is 42% in RPBE, 52% in BEEF-vdW and 23% in r²SCAN+rVV10. For the face's state against the deepest, beside the enthalpy of segregation, in 15 cases (C, S, Si and H), rev-vdW-DF2 was off by a mean 0.29 eV (23% of their mean size), and by 56% in the changes between them, which missed our mark. The first figure is 25% in RPBE, 25% in BEEF-vdW and 30% in r²SCAN+rVV10. Those on a lattice site were off by 0.70 eV (50%) and 0.75 eV (79%), against measurements that we had marked beforehand as weak.", "In random samples, the differences between a case's states and tops moved by a mean 0.01 eV (1% of their mean size) and at most 0.10 eV, in 174 cases, with two more k-points each way in rev-vdW-DF2. Lone atoms' formation energies then moved by a mean 0.01 eV (1% of their mean size) and at most 0.14 eV, in 171 cases. The Bader charges' grid wasn't tested.", "Our DFT code, a second code with its own datasets, differed on the energies between states and tops by a mean 0.02 eV (1% of their mean size) and at most 0.14 eV, in 122 cases, and in r²SCAN+rVV10 by a mean 0.02 eV (1% of their mean size) and at most 0.15 eV, in 122 cases. It didn't repeat the formation energies.", "On lattice sites, a larger slab moved those differences in rev-vdW-DF2 by a mean 0.11 eV (13% of their mean size) and at most 0.53 eV, in 18 cases, and the formation energies by a mean 0.09 eV (5% of their mean size) and at most 0.59 eV, in 20 cases.", "Between the atoms, a larger slab moved those differences in rev-vdW-DF2 by a mean 0.08 eV (4% of their mean size) and at most 0.37 eV, in 9 cases, and the formation energies by a mean 0.05 eV (4% of their mean size) and at most 0.20 eV, in 9 cases.", "With three times the starts, on the same potential, 1 of 119 states and 1 of 15 tops were new or over 0.05 eV lower."], "sites": [{"site_under_the_outermost_atoms_Å": 0.0, "the_guest_lies": "in the site", "formation_energy_eV": {"rev-vdW-DF2": 0.94, "RPBE": 0.74, "BEEF-vdW": 0.8, "r²SCAN+rVV10": 1.12, "range": "0.38 eV, 42% of their mean size", "signs": "agree"}, "energy_over_that_at_4.2_Å_eV": {"rev-vdW-DF2": 0.15, "RPBE": -0.03, "BEEF-vdW": -0.07, "r²SCAN+rVV10": 0.11, "range": "0.22 eV, of values near zero", "signs": "differ"}, "in_rev-vdW-DF2": {"move_off_the_site_Å": 0.04, "height_over_the_clean_face's_outermost_atoms_Å": -0.04, "nearest_neighbours_Å": {"Ni": [2.61, 2.61, 2.61, 2.61, 2.62, 2.62], "Al": [2.78, 2.78, 2.85, 2.85]}, "bader_charge_e": -0.59, "largest_move_of_a_film_atom_Å": 0.12, "it_and_its_neighbours_Å": "Pd 0.00 0.00 -0.04; Ni -1.49 -2.14 -0.19; Ni 1.49 2.14 -0.19; Ni 2.50 -0.72 -0.18; Ni -2.50 0.72 -0.18; Ni -0.49 1.39 -2.21; Ni 0.49 -1.39 -2.21; Al -0.93 2.62 0.00; Al 0.93 -2.62 0.00; Al 1.89 0.66 -2.06; Al -1.89 -0.66 -2.06"}}, {"site_under_the_outermost_atoms_Å": 2.1, "the_guest_lies": "in the site", "formation_energy_eV": {"rev-vdW-DF2": 1.0, "RPBE": 0.96, "BEEF-vdW": 1.05, "r²SCAN+rVV10": 1.25, "range": "0.29 eV, 27% of their mean size", "signs": "agree"}, "energy_over_that_at_4.2_Å_eV": {"rev-vdW-DF2": 0.21, "RPBE": 0.18, "BEEF-vdW": 0.18, "r²SCAN+rVV10": 0.24, "range": "0.06 eV, 30% of their mean size", "signs": "agree"}, "in_rev-vdW-DF2": {"move_off_the_site_Å": 0.03, "height_over_the_clean_face's_outermost_atoms_Å": -2.16, "nearest_neighbours_Å": {"Ni": [2.55, 2.55, 2.59, 2.59, 2.6, 2.6, 2.6, 2.6], "Al": [2.76, 2.76, 2.84, 2.84, 2.85, 2.85]}, "bader_charge_e": -0.73, "largest_move_of_a_film_atom_Å": 0.14, "it_and_its_neighbours_Å": "Pd 0.00 0.00 -2.16; Ni 0.52 -1.47 -0.13; Ni -0.52 1.47 -0.13; Ni 1.47 2.13 -2.12; Ni -1.47 -2.14 -2.12; Ni -2.49 0.74 -2.12; Ni 0.51 -1.45 -4.25; Ni 2.49 -0.74 -2.12; Ni -0.51 1.45 -4.25; Al -1.85 -0.65 -4.10; Al 1.86 0.65 -4.10; Al -0.95 2.68 -2.14; Al 0.95 -2.68 -2.14; Al -1.86 -0.65 -0.10; Al 1.86 0.65 -0.09"}}, {"site_under_the_outermost_atoms_Å": 4.2, "the_guest_lies": "in the site", "formation_energy_eV": {"rev-vdW-DF2": 0.79, "RPBE": 0.77, "BEEF-vdW": 0.87, "r²SCAN+rVV10": 1.01, "range": "0.24 eV, 28% of their mean size", "signs": "agree"}, "in_rev-vdW-DF2": {"move_off_the_site_Å": 0.01, "height_over_the_clean_face's_outermost_atoms_Å": -4.16, "nearest_neighbours_Å": {"Ni": [2.61, 2.61, 2.61, 2.61, 2.61, 2.61, 2.62, 2.62], "Al": [2.79, 2.79, 2.79, 2.79, 2.81, 2.81]}, "bader_charge_e": -0.79, "largest_move_of_a_film_atom_Å": 0.15, "it_and_its_neighbours_Å": "Pd 0.00 0.00 -4.16; Ni -1.49 -2.14 -4.14; Ni 1.49 2.14 -4.14; Ni -2.51 0.73 -4.15; Ni -0.50 1.44 -6.28; Ni 0.51 -1.43 -6.28; Ni 2.51 -0.73 -4.15; Ni 0.51 -1.45 -2.04; Ni -0.51 1.45 -2.04; Al -1.85 -0.65 -2.18; Al -1.86 -0.65 -6.13; Al 1.86 0.65 -6.13; Al 1.85 0.65 -2.18; Al 0.94 -2.65 -4.16; Al -0.94 2.65 -4.16"}}], "run_times": ["rev-vdW-DF2 single points on a crystal at several volumes in VASP, 3 runs (1 to 2 atoms): 364 to 381 s each on 16 vCPUs (AMD EPYC).", "RPBE single points on a crystal at several volumes in VASP, 3 runs (1 to 2 atoms): 19 to 28 s each on 16 vCPUs (AMD EPYC).", "BEEF-vdW single points on a crystal at several volumes in VASP, 3 runs (1 to 2 atoms): 225 to 385 s each on 16 vCPUs (AMD EPYC, Intel Xeon).", "r²SCAN+rVV10 single points on a crystal at several volumes in VASP, 3 runs (1 to 2 atoms): 84 to 100 s each on 16 vCPUs (AMD EPYC).", "a search with the learned potential PET-MAD, 4 runs (72 atoms): 39 to 63 s each on 16 vCPUs (AMD EPYC, Intel Xeon).", "rev-vdW-DF2 relaxation of a slab in VASP, with the learned potential PET-MAD choosing the steps, 5 runs (72 atoms): 561 to 826 s each on 16 vCPUs (AMD EPYC, Intel Xeon).", "rev-vdW-DF2 single point on a slab in VASP, with Bader's charges by critic2, 4 runs (72 atoms): 453 to 650 s each on 16 vCPUs (AMD EPYC, Intel Xeon).", "RPBE, BEEF-vdW and r²SCAN+rVV10 single points on a slab in VASP, 4 runs (72 atoms): 2,386 to 5,327 s each on 16 vCPUs (AMD EPYC).", "rev-vdW-DF2 test for spin in VASP, 4 runs (72 atoms): 1,270 to 1,897 s each on 16 vCPUs (AMD EPYC, Intel Xeon)."]}